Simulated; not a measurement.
{"formula": "Sr5Al2Sb6", "space_group": "Pbam", "property": "Mössbauer parameters", "of": {"nucleus": "121Sb"}, "method": {"name": "r²SCAN+rVV10", "program": "dft", "known_error": "In our tests its isomer shifts missed 16 measured ones by 0.5 mm/s on average, and its quadrupole couplings missed 83 measured ones of various elements, three of them Sb's, by 10% in the median."}, "notes": ["The parameters are for atoms at rest. Velocities are for the γ ray of 37.13 keV. The coupling is eQVzz, for the ground level's tabulated quadrupole moment Q of −543 mb (Stone, IAEA, INDC(NDS)-0833, 2021). A site's number counts its element's sites in the structure's order.", "The isomer shift is against InSb, from the density at the nucleus by a straight line that is fitted to the measured shifts of 16 sites. In our tests that line put InSb itself at +0.47 mm/s, and not at zero. How well it ranks similar crystals hasn't been tested.", "Spin–orbit coupling is left out, which can move the gradients at and beside Sb. In our tests it moved some heavy elements' by next to nothing, and Bi's in Bi₂Se₃ by over half."], "caution": "The crystal's structure or ground state is in some doubt; see the notes after the results.", "structure": {"cell": {"a": 12.692, "b": 14.584, "c": 4.573}, "sites": [["Sr", "2a", 0, 0, 0], ["Sr", "4g", 0.0906, 0.2498, 0], ["Sr", "4g", 0.1726, 0.5139, 0], ["Al", "4h", 0.1728, 0.709, 0.5], ["Sb", "4g", 0.1614, 0.8141, 0], ["Sb", "4h", 0.0138, 0.4024, 0.5], ["Sb", "4h", 0.1596, 0.0958, 0.5]], "relaxed_in": "r²SCAN+rVV10", "starting_structure": "a calculated one from the Alexandria database"}, "values": {"sites": {"Sb1": {"isomer_shift_mm_per_s": 0.83, "quadrupole_coupling_mm_per_s": 11.1, "Vzz_1e21_V_per_m2": -25.3, "asymmetry": 0.56, "Vzz_axis": "at 84° to its shortest bond (to Al)"}, "Sb2": {"isomer_shift_mm_per_s": 0.53, "quadrupole_coupling_mm_per_s": -18.34, "Vzz_1e21_V_per_m2": 41.8, "asymmetry": 0.59, "Vzz_axis": "along b (towards a neighbouring Sb)"}, "Sb3": {"isomer_shift_mm_per_s": 1.28, "quadrupole_coupling_mm_per_s": -8.12, "Vzz_1e21_V_per_m2": 18.5, "asymmetry": 0.43, "Vzz_axis": "towards a neighbouring Al"}}, "mean_isomer_shift_mm_per_s": 0.88}, "ground_state": {"method": "r²SCAN+rVV10", "program": "dft", "energy_above_hull_meV_per_atom": 0, "magnetic_order": "none"}, "notes_on_the_results": {"notes": ["By Löwdin's projections, Sb1's valence shell holds 1.48 s and 3.78 p electrons, of which the p orbital along the axis of Vzz holds 1.45 electrons, and the two across it 1.16 each on average; Sb2's valence shell holds 1.49 s and 3.69 p electrons, of which the p orbital along the axis of Vzz holds 0.93 electrons, and the two across it 1.38 each on average; Sb3's valence shell holds 1.45 s and 3.94 p electrons, of which the p orbital along the axis of Vzz holds 1.16 electrons, and the two across it 1.39 each on average. These counts move charge from anions to cations, so they compare only between sites with like neighbours, and to about 0.03 electron. In our tests such counts followed large changes of a gradient, but not always those of about 10%. In a few test crystals an s electron was worth about −19 mm/s of shift, and a p electron +1.", "The remaining notes are on the crystal's structure and ground state.", "The ground state's band edges weren't searched for again with spin–orbit coupling, so its gap with that may be too wide.", "In r²SCAN+rVV10, a gap as narrow as this crystal's is often half the real one, or less."]}, "run_times": {"this_property": ["r²SCAN+rVV10 single point with electric field gradients (26 atoms, 60 k-points): 28 s on 16 vCPUs (Intel Xeon).", "r²SCAN+rVV10 single point (26 atoms, 60 k-points): 32 s on 16 vCPUs (Intel Xeon).", "Together these used 16 vCPU-minutes."]}}